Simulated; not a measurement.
{"formula": "Ta4Rh5", "space_group": "I4/mmm", "property": "relaxed structure and formation energy", "method": {"name": "r²SCAN", "program": "dft", "known_error": "On alloys and other crystals with few anions or none in our tests, it missed measured formation enthalpies by 0.05 eV per atom and volumes by 1.5% on average. Its competing phases and elements may have used any of our builds. Put on one zero, their energies agreed within 0.13 meV per atom in nine of ten, but about one magnetic run in fifty ended in another state."}, "notes": ["A learned potential took the relaxation's first steps, and DFT finished it. No distortion of lower symmetry was looked for, except any that an order of spins or orbitals brings, so the crystal may be unstable against one.", "The values with spin–orbit coupling rest on a further run, with no atom moved. All the others leave it out.", "The hull is built from a list of measured and predicted phases of these elements, in the same method. Most of those were relaxed by a learned potential and then loosely by DFT, which in a few left the potential's cell as it was.", "In our tests the cohesive energies of 22 transition metals missed by 0.4 eV per atom on average, and a compound carries its elements' errors in proportion.", "The states at the Fermi level are averaged over about 0.1 eV.", "A label such as Rh1 counts that element's sites, in the structure's order.", "The formation energy is relative to bcc Ta and fcc Rh.", "Our list of phases has no other structure of this formula, so none was compared."], "caution": "Some of these results are doubtful; see the notes after them.", "values": {"formation_energy_eV_per_atom": -0.538, "energy_above_hull_meV_per_atom": 24, "cohesive_energy_eV_per_atom": 7.1, "band_gap_eV": 0.0, "states_at_fermi_level_per_eV_per_atom": 0.79, "unenhanced_sommerfeld_coefficient_mJ_per_K2_per_mol_of_atoms": 1.86, "density_g_per_cm3": 14.75, "volume_Å3_per_atom": 15.49, "magnetic_order": "none", "formation_energy_with_spin_orbit_eV_per_atom": -0.544, "band_gap_with_spin_orbit_eV": 0.0, "states_at_fermi_level_with_spin_orbit_per_eV_per_atom": 0.79, "dimensions_of_bonding": 3, "is_polar": false, "nearest_neighbours_Å": {"Ta–Rh": 2.64}, "neighbours": {"Ta": "7 Rh (1 at 2.64, 4 at 2.71 and 2 at 2.82 Å) and 5 Ta (4 at 2.97 and 1 at 3.15 Å) [cuboctahedron]", "Rh1": "4 Ta at 2.64 Å and 8 Rh at 2.78 Å [cuboctahedron]", "Rh2": "6 Ta (4 at 2.71 and 2 at 2.82 Å) and 6 Rh (2 at 2.78, 2 at 2.79 and 2 at 2.82 Å) [cuboctahedron]"}, "lowest_mixture_of_other_formulas": [{"formula": "TaRh2", "space_group": "I4_1/amd", "share_of_atoms": 0.733, "formation_energy_eV_per_atom": -0.633, "structure_is_from": "our own calculations"}, {"formula": "Ta3Rh", "space_group": "Pm-3n", "share_of_atoms": 0.267, "formation_energy_eV_per_atom": -0.364, "structure_is_by_analogy": true}], "energy_above_that_mixture_meV_per_atom": 24}, "structure": {"cell": {"a": 8.424, "c": 3.928}, "sites": [["Ta", "8i", 0.3132, 0, 0], ["Rh", "2a", 0, 0, 0], ["Rh", "8h", 0.3347, 0.3347, 0]], "relaxed_in": "r²SCAN", "before_relaxation": {"source": "a calculated one from the Alexandria database", "space_group": "I4/mmm", "cell": {"a": 8.474, "c": 3.972}, "sites": [["Ta", "8i", 0.314, 0, 0], ["Rh", "2a", 0, 0, 0], ["Rh", "8h", 0.3341, 0.3341, 0]]}}, "notes_on_the_results": {"notes": ["In a separate calculation of its elastic constants at 0 K, a strain lowered the structure's energy, so it came out mechanically unstable. These values are for it undistorted.", "The relaxed crystal is itself among the listed phases, one from Alexandria.", "No lower state came from starting with parallel or opposed spins."]}, "run_times": {"relaxation_and_ground_state": ["The learned potential PET-MAD, first guess at the structure, which DFT may not use (9 atoms): 9 s on 4 vCPUs (AMD EPYC).", "r²SCAN single point, 9 runs (9 atoms): from 5 s (320 k-points, light settings) to 17 s (320 k-points, spin-polarised, light settings) on 4 vCPUs (AMD EPYC), summing to 86 s.", "r²SCAN single point, 2 runs (18 atoms, 160 k-points, spin-polarised, light settings): 9 to 16 s each on 16 vCPUs (AMD EPYC).", "r²SCAN relaxation (9 atoms, 320 k-points, 7 steps): 13 s on 4 vCPUs (AMD EPYC).", "r²SCAN single point with band energies (9 atoms, 320 k-points, bands at 150 k-points): 14 s on 4 vCPUs (AMD EPYC).", "r²SCAN single point with density of states (9 atoms, 192 k-points, 1,536-point k-mesh for the density of states): 11 s on 4 vCPUs (AMD EPYC).", "r²SCAN+SOC single point with density of states (9 atoms, 192 k-points, 1,536-point k-mesh for the density of states): 16 s on 16 vCPUs (AMD EPYC).", "Together these used 20 vCPU-minutes."]}}